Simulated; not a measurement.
{"property": "formation energy and charge levels of a defect in a 2D semiconductor or insulator", "host": "monolayer GaTe (GaSe type)", "formula": "GaTe", "defect": "As on a site of Te", "symbol": "As_Te", "series": ["Atoms on a site of Te, in monolayer GaTe, with what is put in changing", "Monolayers with As on the site of an anion, with the host changing"], "method": "Plane-wave PAW DFT in our DFT code, on a free-standing monolayer that repeats only in its plane, with no symmetry and no vibrations. r²SCAN+rVV10 made 62 rough relaxations in a cell of 36 sites at one k-point, from different sites, remade bonds, random moves and net spins, and from the lowest neutral shapes among 120 relaxations in a learned potential. The search had no starts from the learned potential PET-MAD. In 3,051 other cases its starts gave a neutral form over 0.1 eV (4% of a typical gap) below the other first starts' in 1.0%, and such a form of another defect in 2.4%. That test covered only neutral states. r²SCAN+rVV10 relaxed the lowest few at each charge in the main cell of 144 sites at Γ, and HSE06, which has no dispersion here, relaxed the lowest few of those, and each charge's shape at the next. r²SCAN+rVV10 also tried HSE06's lowest. rev-vdW-DF2 relaxed only r²SCAN+rVV10's lowest, or failing that HSE06's. Each of these three functionals has its own lattice, which is held. Forces were brought under 0.025 eV/Å. The charges from −2 to +2 were tried. The screened hybrid is a single point on HSE06's structure. It is r²SCAN with a share of exact exchange that follows the sheet's calculated screening, from 11% at short range to 100% at long range. Spin–orbit coupling is only in the values that name it, which are single points with any moment along the normal. Each listed charge's lowest state in the main cell was tested by our DFT code's search for lower electronic states. A charged cell is corrected to a lone defect by our own form of the dielectric-slab correction (after Komsa and others, Phys. Rev. X 4, 031044), with r²SCAN+rVV10's static polarisabilities and the far atoms' potentials.", "lab_check_and_known_error": "This kind missed its lab check for levels, sites and ionisation energies, and passed it for the type of doping. The levels were measured by tunnelling in Mo and W dichalcogenides on substrates, while these sheets are free, and are themselves uncertain by 0.1 to 0.35 eV. With spin–orbit shifts added, HSE06's one-electron levels missed 21 measured depths by 0.30 eV on average (14% of the gap, against a mark of 10%), mostly by being shallower, and ordered 87% of clearly different pairs rightly. Its charge transition levels missed 12 by 0.29 eV (15%), the screened hybrid's by 0.27 (14%), and both ordered only 55% rightly. HSE06 had the measured type of doping in 24 of 26 cases, and the site, shape or spin in 10 of 14, some of them measured on thicker crystals, and two hosts' ionisation energies missed by 3% on average. Before doubtful measurements were set aside those were 25 of 29, 10 of 15 and, for three hosts, 6%. No formation energy was checked against a measurement. In r²SCAN+rVV10, and mostly in Mo and W dichalcogenides, a cell about twice as large moved formation energies and levels by 0.02 eV on average (under 1% of the mean energy or gap), though a shallow carrier's can move by 0.2. In that functional VASP repeated 49 formation energies to 0.02 eV on average (0.7% of their mean size), and 99 levels to under 0.01 eV (0.3% of the gap). In 59 cases from across this kind, a search with three times the starts found an HSE06 state that was over 0.1 eV lower (4% of a typical gap) at 10 of 195 charges, by up to 0.85 eV, though at none in a Mo or W dichalcogenide.", "definitions": "A defect counts as named while its guests stay near their sites and no other atom leaves its own by most of a bond. Other defects of the same atoms, such as swaps, weren't searched in full. Charge transition levels are thermodynamic, between the lowest shapes and spins found at each charge, and include the weakly screened energy of charging a sheet in vacuum. Of the band gaps, only the screened hybrid's and G₀W₀'s have that energy too, so a level just beyond another method's edge (a negative depth) can be inside a free sheet's gap. The screened hybrid's depths can be a few tenths of an eV too large, as its gap is mostly wider than G₀W₀'s and lacks spin–orbit coupling. A substrate or a dielectric would narrow the gap, and make donors and acceptors shallower. A carrier spreads over the cell if its mean weight on the outer half of the atoms is over 60% of that on all. A charge that is only such a carrier isn't counted, and a method that doesn't hold a charge has no value for its levels. A defect that is positive at mid-gap acts as a donor, and one that is negative as an acceptor, while a neutral one may still be a deep trap. There two charges are given where a level lies within 0.1 eV, and a neutral defect's spread carrier counts as given up. The screening length is 2π times the in-plane polarisability. One-electron levels are Kohn–Sham eigenvalues above that method's valence band, aligned by the far atoms with no charge correction. They're among the ten bands on either side of the last filled one, less those that spread over the cell. Without spin or spin–orbit coupling each holds two electrons. HSE06's solid reservoirs have r²SCAN+rVV10's cells, which are scaled to its own minimum unless they hold layers, chains or molecules. In a limit that is rich in one of the host's elements, the monolayer sets the other's, and no further compound is considered. A method in which the monolayer is unstable against its elements has no such limits. Heights count from the bent sheet, and nearest atoms are in Å from the defect's middle, with z along the normal. Moments are Hirshfeld's. A small v is a vacancy.", "notes": ["As_Te(+1) is counted, in r²SCAN+rVV10 and the runs that start from it, with another shape. There: One As lies 0.44 Å inwards from a site of Te, with 3 Ga at 2.41 Å.", "At the charge +2, r²SCAN+rVV10 didn't hold a further hole at the defect.", "At the charge -2, r²SCAN+rVV10 didn't hold a further electron at the defect."], "host_values": {"lattice_constants_Å": {"HSE06": [4.091], "r²SCAN+rVV10": [4.064], "rev-vdW-DF2": [4.107]}, "bonds_in_HSE06_Å": {"Ga–Ga": [2.45], "Ga–Te": [2.67]}, "band_gap_eV": {"HSE06": 2.17, "screened hybrid": 2.83, "r²SCAN+rVV10": 1.85, "rev-vdW-DF2": 1.45, "r²SCAN+rVV10 with spin–orbit coupling": 1.71, "G₀W₀ from r²SCAN, on HSE06's structure": 2.87}, "valence_band_from_the_vacuum_eV": {"HSE06": -5.73, "screened hybrid": -6.09, "r²SCAN+rVV10": -5.54, "rev-vdW-DF2": -5.5, "r²SCAN+rVV10 with spin–orbit coupling": -5.41}, "static_screening_length_in_r²SCAN+rVV10_Å": 44.5, "carriers_trapped_by_the_perfect_sheet": {"about": "In the same cells and methods, the sheet with no defect was searched for a pair of holes or of electrons that traps itself, from joined atoms and broken bonds, and in HSE06 for a single carrier, from a few distortions. A positive depth means that they are lower trapped than in the band, and a negative one that the state is metastable. No barrier to trapping was calculated, and none of this was checked against a measurement.", "states": [{"carriers": "a hole", "structure_in_HSE06": "No bond is made or broken. The largest moment is 0.07 μB, on Te.", "transition": "(+1/0)", "above_the_valence_band_eV": {"HSE06": -0.29, "screened hybrid": 0.07}}]}, "formation_energy_eV_per_formula_unit": {"HSE06": -0.93, "r²SCAN+rVV10": -0.72, "rev-vdW-DF2": -0.58}}, "formation_energy_when_neutral_eV": {"from solid As (R-3m) and solid Te (P3_121)": {"HSE06": 1.21, "r²SCAN+rVV10": 1.09, "rev-vdW-DF2": 1.03}, "on the two limits": "They are lower bounds, since a guest's own compounds with the host's elements may form first, which can raise them by several eV.", "Ga-rich, with As from solid As (R-3m)": {"HSE06": 0.28, "r²SCAN+rVV10": 0.38, "rev-vdW-DF2": 0.46}, "Te-rich, with As from solid As (R-3m)": {"HSE06": 1.21, "r²SCAN+rVV10": 1.09, "rev-vdW-DF2": 1.03}}, "charge_with_the_Fermi_level_at_mid_gap": {"HSE06": "-1", "screened hybrid": "-1", "r²SCAN+rVV10": "-1", "rev-vdW-DF2": "-1"}, "charges_stable_within_the_gap": {"HSE06": [1, 0, -1], "screened hybrid": [1, 0, -1]}, "charge_transition_levels": [{"transition": "(+1/0)", "caution": "Some of these results are doubtful; see the notes after them.", "from_the_vacuum_eV": {"HSE06": -5.56, "screened hybrid": -5.75, "r²SCAN+rVV10": -5.67, "rev-vdW-DF2": -5.63, "r²SCAN+rVV10 with spin–orbit coupling": -5.62}, "above_the_valence_band_eV": {"HSE06": 0.17, "screened hybrid": 0.34, "r²SCAN+rVV10": -0.14, "rev-vdW-DF2": -0.13, "r²SCAN+rVV10 with spin–orbit coupling": -0.21}, "below_the_conduction_band_eV": {"HSE06": 2.0, "screened hybrid": 2.5, "r²SCAN+rVV10": 1.98, "rev-vdW-DF2": 1.58, "r²SCAN+rVV10 with spin–orbit coupling": 1.92}, "notes_on_the_results": {"caution": ["At the charge +1, r²SCAN+rVV10 has another shape or spin than HSE06, and rev-vdW-DF2 starts from that."]}}, {"transition": "(0/-1)", "from_the_vacuum_eV": {"HSE06": -4.88, "screened hybrid": -4.88, "r²SCAN+rVV10": -4.83, "rev-vdW-DF2": -4.9, "r²SCAN+rVV10 with spin–orbit coupling": -4.81}, "above_the_valence_band_eV": {"HSE06": 0.85, "screened hybrid": 1.2, "r²SCAN+rVV10": 0.71, "rev-vdW-DF2": 0.6, "r²SCAN+rVV10 with spin–orbit coupling": 0.6}, "below_the_conduction_band_eV": {"HSE06": 1.33, "screened hybrid": 1.63, "r²SCAN+rVV10": 1.14, "rev-vdW-DF2": 0.85, "r²SCAN+rVV10 with spin–orbit coupling": 1.11}}], "agreement_of_the_methods": "HSE06, r²SCAN+rVV10 and rev-vdW-DF2 agree on the sign of the formation energy from the elements, and span 0.18 eV, or 15% of the largest. HSE06, screened hybrid, r²SCAN+rVV10 and rev-vdW-DF2 agree on its charge at mid-gap. From the vacuum, the 4 functionals' (+1/0) levels span 0.19 eV, or 9% of HSE06's gap. From the vacuum, the 4 functionals' (0/-1) levels span 0.07 eV, or 3% of HSE06's gap.", "states": [{"charge": 1, "method": "HSE06", "net_spin_μB": 0, "structure": "One As lies 1.35 Å inwards from a site of Te, with 3 Ga at 2.56 Å and 1 Te at 2.60 Å.", "Bader_charges_e": ["As -0.50"], "one_electron_levels_in_the_gap_eV": {"HSE06": ["1.98: empty, 47% on Ga, 42% on Te, 11% on As", "2.05: empty, 54% on Ga, 42% on Te", "2.16: empty, 50% on Te, 39% on Ga, 11% on As"], "r²SCAN+rVV10 with spin–orbit coupling": ["0.17 (×2): empty"]}, "charge_correction_eV": 0.67, "nearest_atoms": ["As 0.00 0.00 1.21", "Ga 0.00 -2.56 1.23", "Ga 2.22 1.28 1.23", "Ga -2.22 1.28 1.23", "Te 0.00 0.00 -1.39", "Ga 0.00 -2.80 -1.20", "Ga -2.42 1.40 -1.21", "Ga 2.42 1.40 -1.21", "Te 4.11 -0.02 2.54", "Te 2.08 -3.55 2.54", "Te 2.03 3.57 2.53", "Te -2.03 3.57 2.54", "Te -4.11 -0.02 2.54", "Te -2.07 -3.55 2.54"], "next_states_found": [{"higher_by_eV": {"HSE06": 0.24}, "net_spin_μB": 0, "structure": "One As lies 0.49 Å inwards from a site of Te, with 3 Ga at 2.43 Å."}]}, {"charge": 0, "method": "HSE06", "net_spin_μB": 1, "structure": "One As lies 0.37 Å inwards from a site of Te, with 3 Ga at 2.45 Å.", "largest_moments_μB": ["As 0.48"], "Bader_charges_e": ["As -0.61"], "one_electron_levels_in_the_gap_eV": {"HSE06": ["0.11: up, filled, 50% on Te, 36% on Ga, 14% on As", "0.90: down, empty, 40% on As, 33% on Ga, 27% on Te"], "r²SCAN+rVV10 with spin–orbit coupling": ["0.08: filled", "0.43: empty"]}, "nearest_atoms": ["As 0.00 0.00 2.11", "Ga 0.00 -2.29 1.24", "Ga -1.98 1.14 1.24", "Ga 1.98 1.14 1.24", "Te -2.04 3.53 2.46", "Te 4.07 0.00 2.46", "Te -4.07 0.00 2.46", "Te 2.04 3.53 2.46", "Te -2.04 -3.53 2.46", "Te 2.04 -3.53 2.46", "Ga 0.00 -2.36 -1.24", "Ga 2.04 1.18 -1.24", "Ga -2.04 1.18 -1.24"]}, {"charge": -1, "method": "HSE06", "net_spin_μB": 0, "structure": "One As lies on a site of Te, with 3 Ga at 2.45 Å.", "Bader_charges_e": ["As -0.66"], "one_electron_levels_in_the_gap_eV": {"HSE06": ["0.03 (×2): filled, 61% on Te, 38% on Ga", "0.31: filled, 43% on Te, 37% on Ga, 20% on As"], "r²SCAN+rVV10 with spin–orbit coupling": ["0.24 (×2): filled"]}, "charge_correction_eV": 0.67, "nearest_atoms": ["As 0.00 0.00 2.52", "Ga 0.00 -2.12 1.29", "Ga -1.83 1.06 1.29", "Ga 1.83 1.06 1.29", "Te -2.03 3.50 2.47", "Te 2.02 -3.51 2.47", "Te 4.05 0.00 2.47", "Te 2.03 3.50 2.47", "Te -4.05 0.00 2.47", "Te -2.02 -3.51 2.47"]}], "run_times": ["r²SCAN+rVV10 single point in our DFT code (36 atoms): 15 s on 4 vCPUs (AMD EPYC).", "r²SCAN+rVV10 rough relaxations of the search, up to eight in turn, in our DFT code, 17 runs (36 atoms): 29 to 934 s each on 4 vCPUs (AMD EPYC 9755).", "relaxations with a learned potential, and not DFT (36 atoms): 2 s on one shared H100.", "r²SCAN+rVV10 single point in our DFT code, 5 runs (144 atoms): 76 to 370 s each on 16 vCPUs (AMD EPYC, AMD EPYC 9755).", "r²SCAN+rVV10 relaxation in our DFT code, 6 runs (144 atoms): 270 to 598 s each on 16 vCPUs (AMD EPYC 9755).", "r²SCAN+rVV10 relaxation in our DFT code, in which at least one calculation stopped for want of memory (144 atoms): 383 s on 16 vCPUs (AMD EPYC 9755).", "r²SCAN+rVV10 relaxation in our DFT code (144 atoms): 16 s on one H100.", "HSE06 single point in our DFT code (144 atoms): 19 s on one H200.", "HSE06 relaxation in our DFT code, 7 runs (144 atoms): 16 to 51 s each on one H100.", "HSE06 search for a lower electronic state in our DFT code, 3 runs (144 atoms): 61 to 68 s each on one H100.", "r²SCAN+rVV10 search for a lower electronic state in our DFT code, 2 runs (144 atoms): 966 to 1,003 s each on 16 vCPUs (AMD EPYC 9755).", "r²SCAN+rVV10 search for a lower electronic state in our DFT code, in which at least one calculation stopped for want of memory, 2 runs (144 atoms): 351 to 365 s each on 16 vCPUs (AMD EPYC 9755).", "r²SCAN+rVV10 search for a lower electronic state in our DFT code, 2 runs (144 atoms): 17 to 18 s each on one H100.", "screened hybrid single point in our DFT code (144 atoms): 62 s on one H200.", "screened hybrid single point with a search for a lower electronic state in our DFT code, 3 runs (144 atoms): 91 to 194 s each on one H100.", "rev-vdW-DF2 single point in our DFT code (144 atoms): 58 s on 16 vCPUs (AMD EPYC).", "rev-vdW-DF2 relaxation with a search for a lower electronic state in our DFT code, 3 runs (144 atoms): 235 to 637 s each on 16 vCPUs (AMD EPYC 9755).", "r²SCAN+rVV10 spin–orbit single point in our DFT code (144 atoms): 23 s on one H200.", "r²SCAN+rVV10 spin–orbit single point with a search for a lower electronic state in our DFT code, 3 runs (144 atoms): 21 to 58 s each on one H100."]}